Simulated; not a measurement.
{"material": "amorphous Zr₀.₈Ta₀.₂O₂.₁ on 4H-SiC", "family": "amorphous insulators on GaN and silicon carbide", "design": {"channel": "4H-SiC", "host": "Zr", "guest": "Ta", "share": 0.2, "nitrogen": 0}, "what": "one periodic stack of amorphous Zr₀.₈Ta₀.₂O₂.₁ and 4H-SiC(0001), with two interfaces", "formula": "Ta6Zr24C120H24O75Si120", "method": "Quenched from the melt with the learned potential PET-MAD, and partly relaxed in r²SCAN with the channel's inner planes held. The barriers use this stack's line-up, HSE06 edges for the channel, and dielectric-dependent PBE0 edges for the vibrating glass. The channel is two mirrored halves, whose backs are capped with hydrogen and face each other across a gap.", "check_against_measurements": {"summary": "Barriers for holes were compared with 18 photoemission values from three groups, mostly of simple oxides on GaN. A change of insulator within one group's values was 0.63 eV off, against 1.03 eV for predicting no change, but among the metal oxides alone it was hardly better than predicting no change. Barriers for electrons failed the same check (1.6 eV off, no better than no change), and oxynitrides, the interface's own dipole and the other properties are unchecked.", "properties": {"barrier for holes": {"bar": "missed, with an error in a change of 0.63 eV, where 0.5 was allowed and predicting no change gives 1.03", "least_change_taken_as_resolved": "0.65 eV"}}, "failed": {"barrier for electrons": "an error in a change of 1.63 eV, against a bar of 0.50 and 1.60 for predicting no change"}}, "known_limit": "Against 12 measured cases on GaN and SiC, ten of this method's conduction edges were within about 0.8 eV, as often high as low. MgO's was about 3 eV too low, and that of an oxide of Al and Ti 1.5 eV too high. So a change in the barrier for electrons between insulators was no better than predicting none.", "caveats": ["By our own rule, a cell is partly crystallised if its cations' strongest Bragg peak is over half a perfect crystal's. Glassy ones have 0.15 to 0.4 of it, and some lie between.", "The hybrid's gaps of these glasses can miss those of real films by about 2 eV either way. Silica's is 9.9 eV against a measured 8.9 (Afanas'ev and Stesmans, 2000), and MgO's barriers on GaN are 2.3 eV for holes and 0.1 for electrons, against a measured 1.2 and 2.8 (Supardan and colleagues, 2019)."], "quench_ps": 13.8, "partly_crystallised": false, "strongest_bragg_peak_of_the_cations": 0.25, "barriers_ev": {"electrons": 0.153, "holes": 2.258}, "r2scan_gap_at_one_k_point_ev": 2.655, "largest_force_left_ev_angstrom": 0.05, "structure_from_learned_potential": {"lattice_angstrom": [[9.228, 5.328, 0.0], [-9.228, 5.328, 0.0], [0.0, 0.0, 43.374]], "sites_fractional": [["Si", 0.0101, 0.5037, 0.6334], ["Si", 0.1708, 0.8374, 0.6313], ["Si", 0.0011, 0.9987, 0.6285], ["Si", 0.1711, 0.3356, 0.6321], ["Si", 0.3411, 0.6665, 0.6325], ["Si", 0.3354, 0.1685, 0.6319], ["Si", 0.5074, 0.5021, 0.6331], ["Si", 0.6689, 0.8359, 0.6325], ["Si", 0.5008, 0.999, 0.632], ["Si", 0.671, 0.3367, 0.6337], ["Si", 0.8423, 0.6683, 0.633], ["Si", 0.839, 0.1714, 0.6315], ["C", 0.1741, 0.6701, 0.6182], ["C", 0.3368, 0.0024, 0.6173], ["C", 0.1685, 0.1686, 0.617], ["C", 0.339, 0.5004, 0.6179], ["C", 0.503, 0.8337, 0.6174], ["C", 0.504, 0.3348, 0.618], ["C", 0.6737, 0.67, 0.6187], ["C", 0.8343, 0.0016, 0.6168], ["C", 0.6689, 0.1682, 0.6189], ["C", 0.8404, 0.501, 0.6185], ["C", 0.0033, 0.8325, 0.6163], ["C", 0.0056, 0.3371, 0.6176], ["Si", 0.1679, 0.6671, 0.5742], ["Si", 0.3339, 0.0004, 0.5738], ["Si", 0.1673, 0.1677, 0.5736], ["Si", 0.3344, 0.5, 0.5741], ["Si", 0.5002, 0.8331, 0.5739], ["Si", 0.5008, 0.3337, 0.5743], ["Si", 0.668, 0.6672, 0.5745], ["Si", 0.8327, 0.0, 0.5735], ["Si", 0.6667, 0.1671, 0.5744], ["Si", 0.8345, 0.5001, 0.5745], ["Si", 0.0, 0.8324, 0.5733], ["Si", 0.0009, 0.3343, 0.574], ["C", 0.1667, 0.5, 0.5594], ["C", 0.3333, 0.8333, 0.5594], ["C", 0.1667, 1.0, 0.5594], ["C", 0.3333, 0.3333, 0.5594], ["C", 0.5, 0.6667, 0.5594], ["C", 0.5, 0.1667, 0.5594], ["C", 0.6667, 0.5, 0.5594], ["C", 0.8333, 0.8333, 0.5594], ["C", 0.6667, 1.0, 0.5594], ["C", 0.8333, 0.3333, 0.5594], ["C", 0.0, 0.6667, 0.5594], ["C", 0.0, 0.1667, 0.5594], ["Si", 0.1667, 0.5, 0.5157], ["Si", 0.3333, 0.8333, 0.5157], ["Si", 0.1667, 1.0, 0.5157], ["Si", 0.3333, 0.3333, 0.5157], ["Si", 0.5, 0.6667, 0.5157], ["Si", 0.5, 0.1667, 0.5157], ["Si", 0.6667, 0.5, 0.5157], ["Si", 0.8333, 0.8333, 0.5157], ["Si", 0.6667, 1.0, 0.5157], ["Si", 0.8333, 0.3333, 0.5157], ["Si", 0.0, 0.6667, 0.5157], ["Si", 0.0, 0.1667, 0.5157], ["C", 0.1667, 0.6667, 0.5012], ["C", 0.3333, 0.0, 0.5012], ["C", 0.1667, 0.1667, 0.5012], ["C", 0.3333, 0.5, 0.5012], ["C", 0.5, 0.8333, 0.5012], ["C", 0.5, 0.3333, 0.5012], ["C", 0.6667, 0.6667, 0.5012], ["C", 0.8333, 0.0, 0.5012], ["C", 0.6667, 0.1667, 0.5012], ["C", 0.8333, 0.5, 0.5012], ["C", 0.0, 0.8333, 0.5012], ["C", 0.0, 0.3333, 0.5012], ["Si", 0.1667, 0.6667, 0.4576], ["Si", 0.3333, 0.0, 0.4576], ["Si", 0.1667, 0.1667, 0.4576], ["Si", 0.3333, 0.5, 0.4576], ["Si", 0.5, 0.8333, 0.4576], ["Si", 0.5, 0.3333, 0.4576], ["Si", 0.6667, 0.6667, 0.4576], ["Si", 0.8333, 0.0, 0.4576], ["Si", 0.6667, 0.1667, 0.4576], ["Si", 0.8333, 0.5, 0.4576], ["Si", 0.0, 0.8333, 0.4576], ["Si", 0.0, 0.3333, 0.4576], ["C", 1.0, 0.5, 0.4433], ["C", 0.1667, 0.8333, 0.4433], ["C", 0.0, 0.0, 0.4433], ["C", 0.1667, 0.3333, 0.4433], ["C", 0.3333, 0.6667, 0.4433], ["C", 0.3333, 0.1667, 0.4433], ["C", 0.5, 0.5, 0.4433], ["C", 0.6667, 0.8333, 0.4433], ["C", 0.5, 1.0, 0.4433], ["C", 0.6667, 0.3333, 0.4433], ["C", 0.8333, 0.6667, 0.4433], ["C", 0.8333, 0.1667, 0.4433], ["Si", 1.0, 0.5, 0.3996], ["Si", 0.1667, 0.8333, 0.3996], ["Si", 0.0, 0.0, 0.3996], ["Si", 0.1667, 0.3333, 0.3996], ["Si", 0.3333, 0.6667, 0.3996], ["Si", 0.3333, 0.1667, 0.3996], ["Si", 0.5, 0.5, 0.3996], ["Si", 0.6667, 0.8333, 0.3996], ["Si", 0.5, 1.0, 0.3996], ["Si", 0.6667, 0.3333, 0.3996], ["Si", 0.8333, 0.6667, 0.3996], ["Si", 0.8333, 0.1667, 0.3996], ["C", 0.1667, 0.6667, 0.3851], ["C", 0.3333, 0.0, 0.3851], ["C", 0.1667, 0.1667, 0.3851], ["C", 0.3333, 0.5, 0.3851], ["C", 0.5, 0.8333, 0.3851], ["C", 0.5, 0.3333, 0.3851], ["C", 0.6667, 0.6667, 0.3851], ["C", 0.8333, 0.0, 0.3851], ["C", 0.6667, 0.1667, 0.3851], ["C", 0.8333, 0.5, 0.3851], ["C", 0.0, 0.8333, 0.3851], ["C", 0.0, 0.3333, 0.3851], ["H", 0.1667, 0.6667, 0.3604], ["H", 0.3333, 0.0, 0.3604], ["H", 0.1667, 0.1667, 0.3604], ["H", 0.3333, 0.5, 0.3604], ["H", 0.5, 0.8333, 0.3604], ["H", 0.5, 0.3333, 0.3604], ["H", 0.6667, 0.6667, 0.3604], ["H", 0.8333, 0.0, 0.3604], ["H", 0.6667, 0.1667, 0.3604], ["H", 0.8333, 0.5, 0.3604], ["H", 0.0, 0.8333, 0.3604], ["H", 0.0, 0.3333, 0.3604], ["Si", 0.9993, 0.5014, 0.9998], ["Si", 0.163, 0.8325, 0.9988], ["Si", 0.0034, 0.0039, 1.0], ["Si", 0.1644, 0.3317, 0.9981], ["Si", 0.3309, 0.6697, 0.999], ["Si", 0.3346, 0.1682, 0.0008], ["Si", 0.4989, 0.5035, 0.0003], ["Si", 0.6667, 0.8373, 0.9999], ["Si", 0.5004, 0.0034, 0.0008], ["Si", 0.6648, 0.3373, 0.9993], ["Si", 0.8307, 0.6686, 0.0018], ["Si", 0.8329, 0.1701, 1.0], ["C", 0.1648, 0.6683, 0.0142], ["C", 0.3309, 0.9986, 0.0142], ["C", 0.1678, 0.169, 0.0144], ["C", 0.3299, 0.5011, 0.013], ["C", 0.4989, 0.835, 0.0142], ["C", 0.4999, 0.3363, 0.0147], ["C", 0.6651, 0.6702, 0.0151], ["C", 0.8353, 0.0037, 0.0139], ["C", 0.667, 0.1711, 0.0145], ["C", 0.8323, 0.5013, 0.0144], ["C", 0.9997, 0.8356, 0.0144], ["C", 0.0001, 0.3346, 0.0139], ["Si", 0.1664, 0.6671, 0.0577], ["Si", 0.3326, 0.9992, 0.0579], ["Si", 0.1668, 0.1673, 0.0579], ["Si", 0.3323, 0.5, 0.0573], ["Si", 0.4996, 0.8333, 0.0578], ["Si", 0.5002, 0.3339, 0.0581], ["Si", 0.6662, 0.6674, 0.0583], ["Si", 0.8338, 0.0008, 0.0578], ["Si", 0.6669, 0.1678, 0.058], ["Si", 0.833, 0.4998, 0.058], ["Si", 0.0003, 0.8339, 0.058], ["Si", 0.0002, 0.3335, 0.0577], ["C", 0.1667, 0.5, 0.0724], ["C", 0.3333, 0.8333, 0.0724], ["C", 0.1667, 1.0, 0.0724], ["C", 0.3333, 0.3333, 0.0724], ["C", 0.5, 0.6667, 0.0724], ["C", 0.5, 0.1667, 0.0724], ["C", 0.6667, 0.5, 0.0724], ["C", 0.8333, 0.8333, 0.0724], ["C", 0.6667, 1.0, 0.0724], ["C", 0.8333, 0.3333, 0.0724], ["C", 0.0, 0.6667, 0.0724], ["C", 0.0, 0.1667, 0.0724], ["Si", 0.1667, 0.5, 0.1161], ["Si", 0.3333, 0.8333, 0.1161], ["Si", 0.1667, 1.0, 0.1161], ["Si", 0.3333, 0.3333, 0.1161], ["Si", 0.5, 0.6667, 0.1161], ["Si", 0.5, 0.1667, 0.1161], ["Si", 0.6667, 0.5, 0.1161], ["Si", 0.8333, 0.8333, 0.1161], ["Si", 0.6667, 1.0, 0.1161], ["Si", 0.8333, 0.3333, 0.1161], ["Si", 0.0, 0.6667, 0.1161], ["Si", 0.0, 0.1667, 0.1161], ["C", 0.1667, 0.6667, 0.1306], ["C", 0.3333, 0.0, 0.1306], ["C", 0.1667, 0.1667, 0.1306], ["C", 0.3333, 0.5, 0.1306], ["C", 0.5, 0.8333, 0.1306], ["C", 0.5, 0.3333, 0.1306], ["C", 0.6667, 0.6667, 0.1306], ["C", 0.8333, 0.0, 0.1306], ["C", 0.6667, 0.1667, 0.1306], ["C", 0.8333, 0.5, 0.1306], ["C", 0.0, 0.8333, 0.1306], ["C", 0.0, 0.3333, 0.1306], ["Si", 0.1667, 0.6667, 0.1742], ["Si", 0.3333, 0.0, 0.1742], ["Si", 0.1667, 0.1667, 0.1742], ["Si", 0.3333, 0.5, 0.1742], ["Si", 0.5, 0.8333, 0.1742], ["Si", 0.5, 0.3333, 0.1742], ["Si", 0.6667, 0.6667, 0.1742], ["Si", 0.8333, 0.0, 0.1742], ["Si", 0.6667, 0.1667, 0.1742], ["Si", 0.8333, 0.5, 0.1742], ["Si", 0.0, 0.8333, 0.1742], ["Si", 0.0, 0.3333, 0.1742], ["C", 1.0, 0.5, 0.1885], ["C", 0.1667, 0.8333, 0.1885], ["C", 0.0, 0.0, 0.1885], ["C", 0.1667, 0.3333, 0.1885], ["C", 0.3333, 0.6667, 0.1885], ["C", 0.3333, 0.1667, 0.1885], ["C", 0.5, 0.5, 0.1885], ["C", 0.6667, 0.8333, 0.1885], ["C", 0.5, 1.0, 0.1885], ["C", 0.6667, 0.3333, 0.1885], ["C", 0.8333, 0.6667, 0.1885], ["C", 0.8333, 0.1667, 0.1885], ["Si", 1.0, 0.5, 0.2322], ["Si", 0.1667, 0.8333, 0.2322], ["Si", 0.0, 0.0, 0.2322], ["Si", 0.1667, 0.3333, 0.2322], ["Si", 0.3333, 0.6667, 0.2322], ["Si", 0.3333, 0.1667, 0.2322], ["Si", 0.5, 0.5, 0.2322], ["Si", 0.6667, 0.8333, 0.2322], ["Si", 0.5, 1.0, 0.2322], ["Si", 0.6667, 0.3333, 0.2322], ["Si", 0.8333, 0.6667, 0.2322], ["Si", 0.8333, 0.1667, 0.2322], ["C", 0.1667, 0.6667, 0.2467], ["C", 0.3333, 0.0, 0.2467], ["C", 0.1667, 0.1667, 0.2467], ["C", 0.3333, 0.5, 0.2467], ["C", 0.5, 0.8333, 0.2467], ["C", 0.5, 0.3333, 0.2467], ["C", 0.6667, 0.6667, 0.2467], ["C", 0.8333, 0.0, 0.2467], ["C", 0.6667, 0.1667, 0.2467], ["C", 0.8333, 0.5, 0.2467], ["C", 0.0, 0.8333, 0.2467], ["C", 0.0, 0.3333, 0.2467], ["H", 0.1667, 0.6667, 0.2714], ["H", 0.3333, 0.0, 0.2714], ["H", 0.1667, 0.1667, 0.2714], ["H", 0.3333, 0.5, 0.2714], ["H", 0.5, 0.8333, 0.2714], ["H", 0.5, 0.3333, 0.2714], ["H", 0.6667, 0.6667, 0.2714], ["H", 0.8333, 0.0, 0.2714], ["H", 0.6667, 0.1667, 0.2714], ["H", 0.8333, 0.5, 0.2714], ["H", 0.0, 0.8333, 0.2714], ["H", 0.0, 0.3333, 0.2714], ["O", 0.4246, 0.9422, 0.7354], ["Zr", 0.024, 0.7438, 0.8068], ["Zr", 0.9627, 0.8254, 0.9325], ["O", 0.9968, 0.4961, 0.9622], ["Zr", 0.3816, 0.7537, 0.7919], ["O", 0.6668, 0.8504, 0.6706], ["O", 0.1893, 0.2671, 0.7824], ["O", 0.6828, 0.3879, 0.8047], ["O", 0.7155, 0.7038, 0.7259], ["Zr", 0.6486, 0.52, 0.9314], ["O", 0.5304, 0.5328, 0.7861], ["O", 0.6903, 0.1222, 0.8436], ["O", 0.5276, 0.51, 0.6706], ["O", 0.8092, 0.6094, 0.8544], ["O", 0.4085, 0.4782, 0.8506], ["Zr", 0.4523, 0.1466, 0.9285], ["O", 0.0635, 0.7575, 0.902], ["Zr", 0.4761, 0.8498, 0.7023], ["O", 0.965, 0.9767, 0.9041], ["O", 0.3046, 0.1563, 0.7327], ["O", 0.1764, 0.3486, 0.6703], ["Zr", 0.0369, 0.0676, 0.8081], ["O", 0.2042, 0.1647, 0.8405], ["Zr", 0.0653, 0.3769, 0.7811], ["O", 0.8538, 0.1755, 0.6691], ["O", 0.6742, 0.3544, 0.6711], ["O", 0.6702, 0.8569, 0.9624], ["O", 0.0885, 0.6478, 0.8429], ["O", 0.3531, 0.4645, 0.7271], ["Ta", 0.9503, 0.5794, 0.8755], ["O", 0.1508, 0.309, 0.9605], ["Zr", 0.4718, 0.8986, 0.8712], ["O", 0.9919, 0.9862, 0.6661], ["O", 0.911, 0.1708, 0.7914], ["O", 0.4105, 0.1775, 0.7868], ["O", 0.3299, 0.6866, 0.8895], ["Ta", 0.8817, 0.2134, 0.8595], ["O", 0.3558, 0.6603, 0.6707], ["O", 0.7491, 0.245, 0.76], ["O", 0.6031, 0.4071, 0.7416], ["O", 0.9218, 0.2063, 0.9035], ["Zr", 0.2165, 0.7077, 0.9266], ["Zr", 0.5413, 0.168, 0.8217], ["O", 0.4094, 0.7498, 0.8364], ["Zr", 0.8668, 0.3546, 0.9283], ["O", 0.0146, 0.0054, 0.9617], ["Zr", 0.8172, 0.8391, 0.8664], ["Zr", 0.6624, 0.001, 0.9338], ["O", 0.9002, 0.0489, 0.8471], ["O", 0.3163, 0.1585, 0.6689], ["O", 0.8488, 0.3744, 0.8695], ["O", 0.0726, 0.3899, 0.7339], ["Zr", 0.0549, 0.6775, 0.702], ["O", 0.6627, 0.7308, 0.8361], ["Zr", 0.6773, 0.5092, 0.6984], ["Ta", 0.78, 0.4301, 0.7651], ["O", 0.8225, 0.5083, 0.9147], ["Zr", 0.6114, 0.5227, 0.8292], ["O", 0.3903, 0.9285, 0.9123], ["Zr", 0.2978, 0.9912, 0.7602], ["Ta", 0.6918, 0.717, 0.7668], ["O", 0.2157, 0.3457, 0.8903], ["Zr", 0.7099, 0.0333, 0.7695], ["O", 0.6881, 0.9847, 0.7241], ["O", 0.9817, 0.869, 0.8357], ["O", 0.4869, 0.979, 0.6698], ["O", 0.6632, 0.3449, 0.9609], ["O", 0.1039, 0.9478, 0.7849], ["O", 0.0671, 0.5151, 0.9035], ["O", 0.5042, 0.3468, 0.9074], ["O", 0.2227, 0.7976, 0.7864], ["O", 0.159, 0.8438, 0.6692], ["Zr", 0.1585, 0.0336, 0.6987], ["O", 0.872, 0.545, 0.7264], ["O", 0.6569, 0.1793, 0.915], ["O", 0.247, 0.5412, 0.8017], ["O", 0.8571, 0.6619, 0.6714], ["O", 0.2399, 0.6713, 0.7179], ["O", 0.13, 0.8666, 0.7269], ["O", 0.0142, 0.0727, 0.7209], ["O", 0.5112, 0.5135, 0.9631], ["Zr", 0.3827, 0.3332, 0.7602], ["O", 0.0521, 0.3506, 0.8383], ["O", 0.2576, 0.1301, 0.9048], ["O", 0.0398, 0.52, 0.6714], ["O", 0.3207, 0.6787, 0.9614], ["O", 0.8272, 0.1725, 0.9614], ["O", 0.5118, 0.0178, 0.9631], ["O", 0.5118, 0.3151, 0.8489], ["O", 0.5291, 0.9925, 0.7939], ["O", 0.3432, 0.1644, 0.9636], ["O", 0.8242, 0.6718, 0.9639], ["Ta", 0.3327, 0.273, 0.8708], ["O", 0.7582, 0.7139, 0.9078], ["O", 0.5456, 0.7806, 0.7642], ["Zr", 0.2528, 0.5349, 0.8541], ["Zr", 0.8485, 0.0207, 0.6942], ["O", 0.657, 0.9196, 0.8912], ["O", 0.8159, 0.9114, 0.7802], ["O", 0.9711, 0.5128, 0.7841], ["Ta", 0.2174, 0.4825, 0.7037], ["Zr", 0.1008, 0.1808, 0.9229], ["O", 0.1453, 0.8215, 0.9604], ["O", 0.4056, 0.0248, 0.8516], ["O", 0.8206, 0.6526, 0.7853]]}, "structure_after_r2scan": {"lattice_angstrom": [[9.228, 5.328, 0.0], [-9.228, 5.328, 0.0], [0.0, 0.0, 43.374]], "sites_fractional": [["Si", 0.0066, 0.501, 0.6329], ["Si", 0.1677, 0.835, 0.6312], ["Si", 0.998, 0.997, 0.6285], ["Si", 0.1684, 0.3335, 0.6317], ["Si", 0.3382, 0.6645, 0.6324], ["Si", 0.3321, 0.1658, 0.6319], ["Si", 0.5042, 0.4997, 0.6328], ["Si", 0.6666, 0.8343, 0.6324], ["Si", 0.4984, 0.9972, 0.6319], ["Si", 0.6677, 0.3339, 0.6332], ["Si", 0.8388, 0.6657, 0.6329], ["Si", 0.8365, 0.1691, 0.6316], ["C", 0.1715, 0.6683, 0.6182], ["C", 0.3345, 0.0003, 0.6173], ["C", 0.166, 0.1667, 0.6169], ["C", 0.3365, 0.4987, 0.6178], ["C", 0.5006, 0.832, 0.6174], ["C", 0.5008, 0.3324, 0.6179], ["C", 0.6711, 0.6683, 0.6188], ["C", 0.832, 1.0, 0.6167], ["C", 0.6668, 0.1662, 0.6188], ["C", 0.8373, 0.499, 0.6183], ["C", 0.0006, 0.831, 0.6164], ["C", 0.0028, 0.3348, 0.6175], ["Si", 0.1677, 0.667, 0.5742], ["Si", 0.3336, 1.0, 0.5739], ["Si", 0.1668, 0.1673, 0.5736], ["Si", 0.334, 0.4997, 0.5741], ["Si", 0.4999, 0.8328, 0.5739], ["Si", 0.5001, 0.3331, 0.5743], ["Si", 0.6677, 0.6671, 0.5745], ["Si", 0.8324, 0.9998, 0.5735], ["Si", 0.6664, 0.1667, 0.5744], ["Si", 0.8341, 0.4997, 0.5744], ["Si", 0.9996, 0.832, 0.5733], ["Si", 0.0004, 0.3338, 0.5739], ["C", 0.1667, 0.5, 0.5594], ["C", 0.3333, 0.8333, 0.5594], ["C", 0.1667, 1.0, 0.5594], ["C", 0.3333, 0.3333, 0.5594], ["C", 0.5, 0.6667, 0.5594], ["C", 0.5, 0.1667, 0.5594], ["C", 0.6667, 0.5, 0.5594], ["C", 0.8333, 0.8333, 0.5594], ["C", 0.6667, 1.0, 0.5594], ["C", 0.8333, 0.3333, 0.5594], ["C", 0.0, 0.6667, 0.5594], ["C", 0.0, 0.1667, 0.5594], ["Si", 0.1667, 0.5, 0.5157], ["Si", 0.3333, 0.8333, 0.5157], ["Si", 0.1667, 1.0, 0.5157], ["Si", 0.3333, 0.3333, 0.5157], ["Si", 0.5, 0.6667, 0.5157], ["Si", 0.5, 0.1667, 0.5157], ["Si", 0.6667, 0.5, 0.5157], ["Si", 0.8333, 0.8333, 0.5157], ["Si", 0.6667, 1.0, 0.5157], ["Si", 0.8333, 0.3333, 0.5157], ["Si", 0.0, 0.6667, 0.5157], ["Si", 0.0, 0.1667, 0.5157], ["C", 0.1667, 0.6667, 0.5012], ["C", 0.3333, 0.0, 0.5012], ["C", 0.1667, 0.1667, 0.5012], ["C", 0.3333, 0.5, 0.5012], ["C", 0.5, 0.8333, 0.5012], ["C", 0.5, 0.3333, 0.5012], ["C", 0.6667, 0.6667, 0.5012], ["C", 0.8333, 0.0, 0.5012], ["C", 0.6667, 0.1667, 0.5012], ["C", 0.8333, 0.5, 0.5012], ["C", 0.0, 0.8333, 0.5012], ["C", 0.0, 0.3333, 0.5012], ["Si", 0.1667, 0.6667, 0.4576], ["Si", 0.3333, 0.0, 0.4576], ["Si", 0.1667, 0.1667, 0.4576], ["Si", 0.3333, 0.5, 0.4576], ["Si", 0.5, 0.8333, 0.4576], ["Si", 0.5, 0.3333, 0.4576], ["Si", 0.6667, 0.6667, 0.4576], ["Si", 0.8333, 0.0, 0.4576], ["Si", 0.6667, 0.1667, 0.4576], ["Si", 0.8333, 0.5, 0.4576], ["Si", 0.0, 0.8333, 0.4576], ["Si", 0.0, 0.3333, 0.4576], ["C", 1.0, 0.5, 0.4433], ["C", 0.1667, 0.8333, 0.4433], ["C", 0.0, 0.0, 0.4433], ["C", 0.1667, 0.3333, 0.4433], ["C", 0.3333, 0.6667, 0.4433], ["C", 0.3333, 0.1667, 0.4433], ["C", 0.5, 0.5, 0.4433], ["C", 0.6667, 0.8333, 0.4433], ["C", 0.5, 1.0, 0.4433], ["C", 0.6667, 0.3333, 0.4433], ["C", 0.8333, 0.6667, 0.4433], ["C", 0.8333, 0.1667, 0.4433], ["Si", 1.0, 0.5, 0.3996], ["Si", 0.1667, 0.8333, 0.3996], ["Si", 0.0, 0.0, 0.3996], ["Si", 0.1667, 0.3333, 0.3996], ["Si", 0.3333, 0.6667, 0.3996], ["Si", 0.3333, 0.1667, 0.3996], ["Si", 0.5, 0.5, 0.3996], ["Si", 0.6667, 0.8333, 0.3996], ["Si", 0.5, 1.0, 0.3996], ["Si", 0.6667, 0.3333, 0.3996], ["Si", 0.8333, 0.6667, 0.3996], ["Si", 0.8333, 0.1667, 0.3996], ["C", 0.1667, 0.6667, 0.3851], ["C", 0.3333, 0.0, 0.3851], ["C", 0.1667, 0.1667, 0.3851], ["C", 0.3333, 0.5, 0.3851], ["C", 0.5, 0.8333, 0.3851], ["C", 0.5, 0.3333, 0.3851], ["C", 0.6667, 0.6667, 0.3851], ["C", 0.8333, 0.0, 0.3851], ["C", 0.6667, 0.1667, 0.3851], ["C", 0.8333, 0.5, 0.3851], ["C", 0.0, 0.8333, 0.3851], ["C", 0.0, 0.3333, 0.3851], ["H", 0.1667, 0.6667, 0.3604], ["H", 0.3333, 0.0, 0.3604], ["H", 0.1667, 0.1667, 0.3604], ["H", 0.3333, 0.5, 0.3604], ["H", 0.5, 0.8333, 0.3604], ["H", 0.5, 0.3333, 0.3604], ["H", 0.6667, 0.6667, 0.3604], ["H", 0.8333, 0.0, 0.3604], ["H", 0.6667, 0.1667, 0.3604], ["H", 0.8333, 0.5, 0.3604], ["H", 0.0, 0.8333, 0.3604], ["H", 0.0, 0.3333, 0.3604], ["Si", 0.999, 0.5002, 0.9995], ["Si", 0.1606, 0.8298, 0.999], ["Si", 0.0016, 0.0013, 0.0001], ["Si", 0.1629, 0.3288, 0.9982], ["Si", 0.3299, 0.667, 0.9992], ["Si", 0.3338, 0.1658, 0.0007], ["Si", 0.4969, 0.5008, 0.0004], ["Si", 0.6657, 0.8352, 0.9999], ["Si", 0.4996, 0.0004, 0.0002], ["Si", 0.6641, 0.3351, 0.9994], ["Si", 0.8282, 0.6656, 0.0016], ["Si", 0.8319, 0.1686, 0.0005], ["C", 0.164, 0.6665, 0.0142], ["C", 0.3302, 0.9963, 0.0138], ["C", 0.167, 0.1666, 0.0143], ["C", 0.3285, 0.4986, 0.0131], ["C", 0.4982, 0.8329, 0.0141], ["C", 0.4988, 0.3342, 0.0146], ["C", 0.6635, 0.668, 0.0149], ["C", 0.8342, 0.0021, 0.014], ["C", 0.6654, 0.1685, 0.0144], ["C", 0.832, 0.4998, 0.0142], ["C", 0.9973, 0.833, 0.0144], ["C", 0.9993, 0.3336, 0.0138], ["Si", 0.1661, 0.6667, 0.0577], ["Si", 0.3325, 0.9986, 0.0577], ["Si", 0.1667, 0.1669, 0.0579], ["Si", 0.3319, 0.4994, 0.0574], ["Si", 0.4994, 0.8329, 0.0578], ["Si", 0.5, 0.3335, 0.058], ["Si", 0.6659, 0.6671, 0.0582], ["Si", 0.8336, 0.0004, 0.0578], ["Si", 0.6664, 0.1673, 0.0579], ["Si", 0.8331, 0.4996, 0.0579], ["Si", 0.9998, 0.8333, 0.058], ["Si", 0.0002, 0.3335, 0.0577], ["C", 0.1667, 0.5, 0.0724], ["C", 0.3333, 0.8333, 0.0724], ["C", 0.1667, 1.0, 0.0724], ["C", 0.3333, 0.3333, 0.0724], ["C", 0.5, 0.6667, 0.0724], ["C", 0.5, 0.1667, 0.0724], ["C", 0.6667, 0.5, 0.0724], ["C", 0.8333, 0.8333, 0.0724], ["C", 0.6667, 1.0, 0.0724], ["C", 0.8333, 0.3333, 0.0724], ["C", 0.0, 0.6667, 0.0724], ["C", 0.0, 0.1667, 0.0724], ["Si", 0.1667, 0.5, 0.1161], ["Si", 0.3333, 0.8333, 0.1161], ["Si", 0.1667, 1.0, 0.1161], ["Si", 0.3333, 0.3333, 0.1161], ["Si", 0.5, 0.6667, 0.1161], ["Si", 0.5, 0.1667, 0.1161], ["Si", 0.6667, 0.5, 0.1161], ["Si", 0.8333, 0.8333, 0.1161], ["Si", 0.6667, 1.0, 0.1161], ["Si", 0.8333, 0.3333, 0.1161], ["Si", 0.0, 0.6667, 0.1161], ["Si", 0.0, 0.1667, 0.1161], ["C", 0.1667, 0.6667, 0.1306], ["C", 0.3333, 0.0, 0.1306], ["C", 0.1667, 0.1667, 0.1306], ["C", 0.3333, 0.5, 0.1306], ["C", 0.5, 0.8333, 0.1306], ["C", 0.5, 0.3333, 0.1306], ["C", 0.6667, 0.6667, 0.1306], ["C", 0.8333, 0.0, 0.1306], ["C", 0.6667, 0.1667, 0.1306], ["C", 0.8333, 0.5, 0.1306], ["C", 0.0, 0.8333, 0.1306], ["C", 0.0, 0.3333, 0.1306], ["Si", 0.1667, 0.6667, 0.1742], ["Si", 0.3333, 0.0, 0.1742], ["Si", 0.1667, 0.1667, 0.1742], ["Si", 0.3333, 0.5, 0.1742], ["Si", 0.5, 0.8333, 0.1742], ["Si", 0.5, 0.3333, 0.1742], ["Si", 0.6667, 0.6667, 0.1742], ["Si", 0.8333, 0.0, 0.1742], ["Si", 0.6667, 0.1667, 0.1742], ["Si", 0.8333, 0.5, 0.1742], ["Si", 0.0, 0.8333, 0.1742], ["Si", 0.0, 0.3333, 0.1742], ["C", 1.0, 0.5, 0.1885], ["C", 0.1667, 0.8333, 0.1885], ["C", 0.0, 0.0, 0.1885], ["C", 0.1667, 0.3333, 0.1885], ["C", 0.3333, 0.6667, 0.1885], ["C", 0.3333, 0.1667, 0.1885], ["C", 0.5, 0.5, 0.1885], ["C", 0.6667, 0.8333, 0.1885], ["C", 0.5, 1.0, 0.1885], ["C", 0.6667, 0.3333, 0.1885], ["C", 0.8333, 0.6667, 0.1885], ["C", 0.8333, 0.1667, 0.1885], ["Si", 1.0, 0.5, 0.2322], ["Si", 0.1667, 0.8333, 0.2322], ["Si", 0.0, 0.0, 0.2322], ["Si", 0.1667, 0.3333, 0.2322], ["Si", 0.3333, 0.6667, 0.2322], ["Si", 0.3333, 0.1667, 0.2322], ["Si", 0.5, 0.5, 0.2322], ["Si", 0.6667, 0.8333, 0.2322], ["Si", 0.5, 1.0, 0.2322], ["Si", 0.6667, 0.3333, 0.2322], ["Si", 0.8333, 0.6667, 0.2322], ["Si", 0.8333, 0.1667, 0.2322], ["C", 0.1667, 0.6667, 0.2467], ["C", 0.3333, 0.0, 0.2467], ["C", 0.1667, 0.1667, 0.2467], ["C", 0.3333, 0.5, 0.2467], ["C", 0.5, 0.8333, 0.2467], ["C", 0.5, 0.3333, 0.2467], ["C", 0.6667, 0.6667, 0.2467], ["C", 0.8333, 0.0, 0.2467], ["C", 0.6667, 0.1667, 0.2467], ["C", 0.8333, 0.5, 0.2467], ["C", 0.0, 0.8333, 0.2467], ["C", 0.0, 0.3333, 0.2467], ["H", 0.1667, 0.6667, 0.2714], ["H", 0.3333, 0.0, 0.2714], ["H", 0.1667, 0.1667, 0.2714], ["H", 0.3333, 0.5, 0.2714], ["H", 0.5, 0.8333, 0.2714], ["H", 0.5, 0.3333, 0.2714], ["H", 0.6667, 0.6667, 0.2714], ["H", 0.8333, 0.0, 0.2714], ["H", 0.6667, 0.1667, 0.2714], ["H", 0.8333, 0.5, 0.2714], ["H", 0.0, 0.8333, 0.2714], ["H", 0.0, 0.3333, 0.2714], ["O", 0.4109, 0.9298, 0.7346], ["Zr", 0.0098, 0.7271, 0.8066], ["Zr", 0.955, 0.8167, 0.9329], ["O", 0.0002, 0.4981, 0.9613], ["Zr", 0.3679, 0.7391, 0.7925], ["O", 0.664, 0.8492, 0.6706], ["O", 0.182, 0.2564, 0.7824], ["O", 0.6676, 0.3775, 0.8039], ["O", 0.7043, 0.6943, 0.7256], ["Zr", 0.637, 0.5071, 0.9315], ["O", 0.5181, 0.5206, 0.7863], ["O", 0.7072, 0.1375, 0.8347], ["O", 0.5221, 0.5053, 0.6703], ["O", 0.798, 0.5909, 0.853], ["O", 0.3944, 0.4641, 0.8515], ["Zr", 0.439, 0.1272, 0.9284], ["O", 0.0479, 0.7405, 0.9022], ["Zr", 0.471, 0.8461, 0.7015], ["O", 0.9501, 0.9647, 0.9048], ["O", 0.2961, 0.1446, 0.7325], ["O", 0.1725, 0.3445, 0.67], ["Zr", 0.0267, 0.0535, 0.8081], ["O", 0.1931, 0.15, 0.8407], ["Zr", 0.0545, 0.363, 0.7803], ["O", 0.849, 0.1712, 0.6692], ["O", 0.6694, 0.3493, 0.6707], ["O", 0.6718, 0.8547, 0.9622], ["O", 0.0757, 0.633, 0.8432], ["O", 0.3433, 0.4551, 0.7273], ["Ta", 0.9367, 0.5655, 0.8758], ["O", 0.1467, 0.3039, 0.9605], ["Zr", 0.4472, 0.8734, 0.8741], ["O", 0.9859, 0.9841, 0.6662], ["O", 0.9076, 0.1551, 0.7894], ["O", 0.3975, 0.1622, 0.7864], ["O", 0.312, 0.6654, 0.8912], ["Ta", 0.8718, 0.2031, 0.8589], ["O", 0.3513, 0.6577, 0.6708], ["O", 0.7371, 0.2323, 0.7611], ["O", 0.5931, 0.3979, 0.7412], ["O", 0.9006, 0.1855, 0.9049], ["Zr", 0.1974, 0.6866, 0.9289], ["Zr", 0.5322, 0.1578, 0.8207], ["O", 0.3906, 0.7338, 0.8374], ["Zr", 0.8556, 0.346, 0.9285], ["O", 0.0102, 0.9994, 0.9617], ["Zr", 0.8065, 0.8274, 0.8664], ["Zr", 0.6735, 0.0016, 0.9335], ["O", 0.8892, 0.0369, 0.8475], ["O", 0.3111, 0.1545, 0.6689], ["O", 0.8341, 0.357, 0.8724], ["O", 0.0613, 0.3774, 0.7332], ["Zr", 0.0442, 0.6693, 0.7015], ["O", 0.6493, 0.7163, 0.837], ["Zr", 0.6688, 0.5, 0.6978], ["Ta", 0.7683, 0.4185, 0.7648], ["O", 0.8121, 0.499, 0.9149], ["Zr", 0.5963, 0.5084, 0.8294], ["O", 0.3608, 0.9088, 0.9132], ["Zr", 0.2838, 0.9755, 0.7601], ["Ta", 0.6778, 0.703, 0.7665], ["O", 0.1967, 0.3282, 0.8897], ["Zr", 0.6977, 0.0203, 0.7709], ["O", 0.6805, 0.978, 0.7252], ["O", 0.9684, 0.8542, 0.8356], ["O", 0.4849, 0.9784, 0.6698], ["O", 0.6647, 0.343, 0.961], ["O", 0.09, 0.9315, 0.7849], ["O", 0.0534, 0.4988, 0.9034], ["O", 0.4926, 0.3324, 0.9071], ["O", 0.2083, 0.7812, 0.7862], ["O", 0.1542, 0.8389, 0.6692], ["Zr", 0.1524, 0.026, 0.698], ["O", 0.8621, 0.5321, 0.7261], ["O", 0.644, 0.1665, 0.915], ["O", 0.2337, 0.5264, 0.8017], ["O", 0.8511, 0.6566, 0.6715], ["O", 0.2262, 0.6592, 0.7177], ["O", 0.1178, 0.8564, 0.7266], ["O", 0.0092, 0.0653, 0.7209], ["O", 0.5044, 0.506, 0.9631], ["Zr", 0.3717, 0.3196, 0.7599], ["O", 0.0389, 0.338, 0.838], ["O", 0.2426, 0.1168, 0.905], ["O", 0.0335, 0.5144, 0.6709], ["O", 0.3181, 0.6724, 0.9617], ["O", 0.8275, 0.1724, 0.9618], ["O", 0.513, 0.0113, 0.9623], ["O", 0.4951, 0.3002, 0.8479], ["O", 0.5098, 0.9754, 0.7936], ["O", 0.3414, 0.1592, 0.9634], ["O", 0.8169, 0.6652, 0.9637], ["Ta", 0.3202, 0.2591, 0.8713], ["O", 0.7484, 0.7014, 0.9072], ["O", 0.5325, 0.7674, 0.7645], ["Zr", 0.2388, 0.5203, 0.8546], ["Zr", 0.8428, 0.0181, 0.6949], ["O", 0.6432, 0.9127, 0.8902], ["O", 0.8004, 0.895, 0.7811], ["O", 0.9589, 0.4987, 0.784], ["Ta", 0.2084, 0.4745, 0.7037], ["Zr", 0.088, 0.1707, 0.9237], ["O", 0.1374, 0.8141, 0.9606], ["O", 0.4132, 0.0192, 0.8532], ["O", 0.8095, 0.6393, 0.784]]}, "definitions": "The barrier for holes is the channel's valence edge less the insulator's, and that for electrons is the insulator's conduction edge less the channel's. By our own rule, the glass's valence edge passes over one filled level for every 20 anions, which in oxides usually puts it 0.2 to 0.7 eV under the highest, and with nitrogen can put it further. Its conduction edge passes over up to as many empty levels that are spread over fewer than ten atoms.", "run_times": ["r²SCAN and HSE06 on the channel's crystal (8 atoms): 8 s on 16 vCPUs (Intel Xeon).", "melt, quench and vibrations of the glass with PET-MAD, 6 runs (93 atoms): 1,764 to 1,951 s each on 4 vCPUs (AMD EPYC).", "r²SCAN relaxation of the glass in the DFT code, 6 runs (93 atoms): 109 to 373 s each on 16 vCPUs (AMD EPYC, Intel Xeon).", "levels of the glass in the DFT code, once with HSE06 and twice with dielectric-dependent PBE0, 6 runs (93 atoms): 173 to 375 s each on 16 vCPUs (AMD EPYC).", "melt and quench of the insulator on the channel with PET-MAD, 10 runs (273 atoms): 661 to 1,506 s each on 16 vCPUs (AMD EPYC, Intel Xeon).", "r²SCAN relaxation of the stack in the DFT code, 10 runs (369 atoms): 159 to 1,036 s each on 16 vCPUs (AMD EPYC, Intel Xeon)."]}